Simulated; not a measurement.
{"formula": "SnF4", "space_group": "I4/mmm", "property": "infrared spectrum", "method": {"name": "r²SCAN+rVV10, from the harmonic vibrations at Γ and the Born charges, with the response to a field in r²SCAN", "program": "dft", "known_error": "In our tests of r²SCAN on 200 measured infrared and Raman lines of 41 crystals, half of the frequencies were within 1.6% and nine in ten within 7%, soft ones worst, but no intensity was compared with a measurement."}, "notes": ["The lines are at their harmonic, transverse frequencies. Stability away from Γ wasn't calculated. Intensities are areas, averaged over directions and for a mole of the formula as it's written. A relative one has the largest as 100, and is null where symmetry forbids the line. Brackets give the direction of the field that is absorbed. Only the main shares of the kinetic energy are given. A line with no motion named may still stretch bonds.", "The values leave out spin–orbit coupling.", "The remaining notes are on the crystal's structure and ground state.", "The gap of a halide in r²SCAN+rVV10 is typically 25 to 35% too narrow, by our tests."], "caution": "The crystal's structure or ground state is in some doubt; see the notes after the results.", "values": {"infrared_active_lines": 5, "strongest_line_cm-1": 550, "its_intensity_km_per_mol": 609, "total_intensity_km_per_mol": 1260, "highest_polar_longitudinal_frequency_cm-1": 726, "lines": [{"frequency_cm-1": 140, "symmetry": "Eu (⊥ c)", "relative_intensity": 58, "raman_active": false, "kinetic_energy": "F 71%, Sn 29%"}, {"frequency_cm-1": 180, "symmetry": "Eu (⊥ c)", "relative_intensity": 3, "raman_active": false, "kinetic_energy": "F 98%"}, {"frequency_cm-1": 199, "symmetry": "B2u", "relative_intensity": null, "raman_active": false, "kinetic_energy": "F 100%"}, {"frequency_cm-1": 222, "symmetry": "A2u (∥ c)", "relative_intensity": 13, "raman_active": false, "kinetic_energy": "F 82%, Sn 18%"}, {"frequency_cm-1": 228, "symmetry": "Eg", "relative_intensity": null, "raman_active": true, "kinetic_energy": "F 100%"}, {"frequency_cm-1": 550, "symmetry": "Eu (⊥ c)", "relative_intensity": 100, "raman_active": false, "kinetic_energy": "F 92%", "motion": "stretches Sn–F"}, {"frequency_cm-1": 599, "symmetry": "A1g", "relative_intensity": null, "raman_active": true, "kinetic_energy": "F 100%", "motion": "stretches Sn–F"}, {"frequency_cm-1": 676, "symmetry": "A2u (∥ c)", "relative_intensity": 32, "raman_active": false, "kinetic_energy": "F 79%, Sn 21%", "motion": "stretches Sn–F"}]}, "structure": {"cell": {"a": 4.062, "c": 7.671}, "sites": [["Sn", "2a", 0, 0, 0], ["F", "4c", 0, 0.5, 0], ["F", "4e", 0, 0, 0.2462]], "relaxed_in": "r²SCAN+rVV10", "starting_structure": "a measured one from the Crystallography Open Database"}, "ground_state": {"method": "r²SCAN+rVV10", "program": "dft", "energy_above_hull_meV_per_atom": 0, "magnetic_order": "none"}, "notes_on_the_results": {"notes": ["By symmetry, the optical modes are A1g + Eg, seen in Raman spectra alone; 2A2u + 3Eu, seen in infrared spectra alone; and B2u, seen in neither.", "The Born charges, as means over directions and each element's atoms, are 4.09 for Sn and −1.02 for F.", "The remaining notes are on the crystal's structure and ground state.", "Learned potentials relaxed some other structures of this formula and put them higher, and DFT didn't calculate them, so one may still be lower."]}, "run_times": {"this_property": ["r²SCAN+rVV10 finite-difference Γ-point phonons with their ground state (5 atoms, 128 k-points): 2.1 min on 4 vCPUs (AMD EPYC).", "r²SCAN DFPT permittivity and Born charges with their ground state (5 atoms, 128 k-points): 18 s on 4 vCPUs (AMD EPYC).", "Together these used 9.7 vCPU-minutes."]}}